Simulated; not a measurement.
{"formula": "CsAuSiH6", "space_group": "P1", "property": "band gap", "method": {"name": "HSE06, without phonons or spin–orbit coupling, but for the values that name the coupling", "program": "dft", "known_error": "In our tests on crystals other than halides to which it gave 4 to 6 eV, HSE06 missed 14 measured band gaps by 0.4 eV on average, nearly always too narrow, and 28 edges of absorption by as much, either way."}, "notes": ["HSE06's band edges were sought on its k-mesh, at points where the ground state's bands lie at or near their edges, and where its own levels pointed to a narrower gap. So a place that symmetry doesn't fix is usually taken from those bands, and is only rough.", "The change that spin–orbit coupling makes to the gap is from HSE06 made self-consistent with it.", "Coordinates of k are in the reciprocal axes of the conventional cell."], "values": {"band_gap_eV": 4.84, "gap_type": "indirect", "valence_top_at": "near k = (0.02, 0.25, 0.39)", "conduction_bottom_at": "near k = (0.43, 0.03, −0.11)", "least_direct_gap_eV": 4.91, "least_direct_gap_at": "near k = (0.43, 0.03, −0.11)", "band_gap_with_spin_orbit_eV": 4.7, "least_direct_gap_with_spin_orbit_eV": 4.77}, "structure": {"cell": {"a": 4.723, "b": 5.08, "c": 6.897, "alpha": 100.78, "beta": 108.44, "gamma": 89.2}, "sites": [["Cs", "1a", 0, 0, 0], ["Au", "1a", 0.6486, 0.6782, 0.2813], ["Si", "1a", 0.2393, 0.4104, 0.6235], ["H", "1a", 0.1376, 0.3662, 0.3942], ["H", "1a", 0.4151, 0.6693, 0.7084], ["H", "1a", 0.4267, 0.1883, 0.6943], ["H", "1a", 0.4655, 0.4562, 0.0735], ["H", "1a", 0.8305, 0.9056, 0.4839], ["H", "1a", 0.9806, 0.4213, 0.7025]], "relaxed_in": "r²SCAN", "starting_structure": "a calculated one from the Alexandria database"}, "ground_state": {"method": "r²SCAN", "program": "dft", "energy_above_hull_meV_per_atom": 44, "band_gap_eV": 4.28, "band_gap_with_spin_orbit_eV": 4.1, "magnetic_order": "none"}, "run_times": {"this_property": ["HSE06 single point with band energies, 2 runs (9 atoms): 7 s (40 k-points, bands at 7 k-points) and 8 s (36 k-points, bands at 4 k-points) on 16 vCPUs (Intel Xeon).", "HSE06+SOC single point with band energies (9 atoms, 36 k-points, bands at 4 k-points): 43 s on 16 vCPUs (Intel Xeon).", "Together these used 15 vCPU-minutes."]}}